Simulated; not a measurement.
{"formula": "DyAgTe2", "space_group": "P-42_1m", "property": "lattice thermal conductivity", "of": {"temperature_K": 300}, "method": {"name": "the phonons' Boltzmann equation with three-phonon, four-phonon and isotope scattering, and wave-like tunnelling between branches, on forces from r²SCAN+rVV10", "program": "Our DFT code, phono3py 4.13 and FourPhonon 1.3, with our own scripts for the force constants", "known_error": "In our test of r²SCAN near 300 K on 7 crystals with such strongly damped phonons, it was typically a factor of 1.4 from the measured value, and mostly too low."}, "notes": ["The crystal is taken as perfectly ordered, and any mixing of its elements on one kind of site, as in a solid solution, would usually lower the conductivity, and greatly if their masses differ widely.", "The conductivity is a mean over directions, for the perfect lattice as it is at 0 K, whether or not that survives to this temperature.", "The force constants were fitted to the forces in 140 randomly displaced supercells, with Born charges found by perturbation theory in our DFT code with r²SCAN.", "The strongest bonds set the cubic forces' share, which says little of a loosely held atom.", "The carriers' medians are weighted by the heat that each mode carries, and that of the free path needn't be the product of the other two. These medians follow whichever modes still carry the heat, so more scattering can raise them.", "Branches are counted from the lowest at each wavevector.", "The phonons' mesh has 1,215 wavevectors, and a listed mode's share of the heat is that of all its equivalent wavevectors together. The modes nearest Γ also stand for the longer waves that the mesh misses, so their shares, and those of the lowest frequencies, depend on the mesh.", "Tunnelling between branches is in the conductivity, and is left out of the shares of the heat and of the medians.", "The 4f levels of Dy, which scatter phonons and hold heat in a real crystal, are left out.", "Wavevectors q are in the reciprocal axes of the conventional cell.", "Our tests of these vibrations against measurement had no crystal with a partly filled 4f shell in the core.", "The values leave out spin–orbit coupling.", "The remaining notes are on the crystal's structure and ground state.", "Dy is calculated as trivalent, with its 4f electrons held in the core, so their moment and levels are left out. Its PAW file is pslibrary's, regenerated with an added f projector that was set by agreement with VASP.", "r²SCAN+rVV10 puts Cu's and Ag's filled d levels too high, so such a compound's gap is typically 0.6 to 1.1 eV too narrow, and can close.", "The ground state's values with spin–orbit coupling are our DFT code's without it, plus the changes that VASP finds in r²SCAN, since our DFT code can't add it with our PAW files that hold 4f electrons in the core."], "caution": "Some of these results are doubtful; see the notes after them.", "values": {"conductivity_W_per_m_K": 1.2, "conductivity_by_axis_W_per_m_K": {"a": 1.2, "b": 1.2, "c": 1.2}, "isotopically_pure_conductivity_W_per_m_K": 1.2, "conductivity_in_100_nm_grains_W_per_m_K": 0.84, "conductivity_by_axis_within_one_100_nm_grain_W_per_m_K": {"a": 0.91, "b": 0.91, "c": 0.7}, "frequency_below_which_heat_is_carried_in_100_nm_grains_cm-1": {"50%": 32, "90%": 92}, "percent_of_heat_by_the_lowest_three_branches_in_100_nm_grains": 60, "lattice_thermal_diffusivity_mm2_per_s": 0.86, "isochoric_heat_capacity_MJ_per_m3_K": 1.4, "heat_carriers": {"median_free_path_nm": 31, "median_speed_km_per_s": 1.6, "median_lifetime_ps": 18, "percent_of_heat_capacity_that_carries_half_the_heat": 0.53}, "frequency_below_which_heat_is_carried_cm-1": {"50%": 23, "90%": 77}, "percent_of_heat_by_frequency_cm-1": {"0 to 20": 41, "20 to 40": 33, "40 to 60": 11, "60 to 80": 6, "80 to 100": 4, "100 to 120": 1, "over 120": 5}, "percent_of_heat_by_branch": {"1": 29, "2": 20, "3": 24, "4": 2, "5": 4, "6": 4, "7 to 24": 17}, "modes_that_carry_the_most_heat": [{"branch": 3, "at": "q = (0, 0, 1/15)", "equivalent_wavevectors": 2, "frequency_cm-1": 14, "speed_km_per_s": 2.9, "lifetime_ps": 190, "percent_of_heat": 7.7}, {"branch": 3, "at": "q = (1/9, 0, 1/15)", "equivalent_wavevectors": 8, "frequency_cm-1": 23, "speed_km_per_s": 2.9, "lifetime_ps": 33, "percent_of_heat": 5.0}, {"branch": 3, "at": "q = (1/9, 0, 0)", "equivalent_wavevectors": 4, "frequency_cm-1": 16, "speed_km_per_s": 2.9, "lifetime_ps": 51, "percent_of_heat": 4.5}, {"branch": 1, "at": "q = (1/9, 0, 0)", "equivalent_wavevectors": 4, "frequency_cm-1": 10, "speed_km_per_s": 1.8, "lifetime_ps": 100, "percent_of_heat": 3.8}, {"branch": 1, "at": "q = (1/9, 0, 1/15)", "equivalent_wavevectors": 8, "frequency_cm-1": 9, "speed_km_per_s": 1.4, "lifetime_ps": 100, "percent_of_heat": 3.3}, {"branch": 2, "at": "q = (0, 0, 1/15)", "equivalent_wavevectors": 2, "frequency_cm-1": 9, "speed_km_per_s": 1.9, "lifetime_ps": 150, "percent_of_heat": 2.5}, {"branch": 1, "at": "q = (0, 0, 1/15)", "equivalent_wavevectors": 2, "frequency_cm-1": 9, "speed_km_per_s": 1.9, "lifetime_ps": 150, "percent_of_heat": 2.5}, {"branch": 2, "at": "q = (1/9, 0, 1/15)", "equivalent_wavevectors": 8, "frequency_cm-1": 15, "speed_km_per_s": 1.9, "lifetime_ps": 29, "percent_of_heat": 1.9}], "heat_capacity_weighted_anharmonic_linewidth_percent_of_frequency": 5.1, "cubic_forces_at_classical_thermal_displacements_percent_of_harmonic": 23, "four_phonon_percent_of_heat_carrying_phonons_scattering": 12, "tunnelling_percent_of_conductivity": 13}, "structure": {"cell": {"a": 7.088, "c": 4.623}, "sites": [["Ag", "2a", 0, 0, 0], ["Dy", "2c", 0, 0.5, 0.1953], ["Te", "4e", 0.203, 0.703, 0.7096]], "relaxed_in": "r²SCAN+rVV10", "starting_structure": "a calculated one from the Materials Project"}, "ground_state": {"method": "r²SCAN+rVV10", "program": "our DFT code", "energy_above_hull_meV_per_atom": 0, "magnetic_order_without_4f_moments": "none"}, "notes_on_the_results": {"notes": ["The conductivity would be 13% higher without four-phonon scattering, and unchanged in the relaxation-time approximation.", "Our own correction for the longest sound waves, which phono3py's mesh samples poorly, gives 13% of the conductivity.", "The grains' walls are taken to scatter every phonon. The conductivity in grains includes 0.15 W/(m K) of tunnelling, which was calculated again with the walls' scattering added to the modes' widths. The values by axis within one grain include tunnelling.", "Tunnelling isn't calculated again for the mean values without four-phonon scattering and with one isotope of each element, but is held at 0.15 W/(m K).", "By the fitted force constants, the lowest optical mode at Γ is 39 cm⁻¹, moving the atoms mostly perpendicular to c, with 42% of its kinetic energy on Ag, 30% on Dy and 29% on Te; and the lowest mode of the waves that double the cell, at A, is 28 cm⁻¹, with 47% of its kinetic energy on Te, 33% on Dy and 20% on Ag. Under 40 cm⁻¹ the fit can be off by tens of cm⁻¹, and can hide a weak instability. A mode can be low because its atoms are heavy, so these shares needn't show which atom is held most loosely.", "At 300 K its phonons are strongly damped. Heat then also shifts their frequencies, which is left out, and can change the value by a third or more.", "A separate calculation of its harmonic spectrum, by frozen waves, found no imaginary mode at its own wavevectors.", "The remaining notes are on the crystal's structure and ground state.", "Learned potentials relaxed some other structures of this formula and put them higher, and DFT didn't calculate them, so one may still be lower."]}, "run_times": {"this_property": ["Drawing of randomly displaced supercells: 1 s on 4 vCPUs (AMD EPYC).", "Our DFT code, r²SCAN+rVV10 single point, 126 runs: from 8 s (24 atoms, 12 k-points) to 59 s (40 atoms, 12 k-points) on 16 vCPUs (AMD EPYC), summing to 42 min.", "Our DFT code, r²SCAN+rVV10 single point, 18 runs (24 atoms): from 23 s to 41 s (both of those: 2×2×2 k-mesh) on 4 vCPUs (AMD EPYC), summing to 9.6 min.", "Our DFT code, r²SCAN DFPT permittivity and Born charges with their ground state (8 atoms, 90 k-points, 1,400-point k-mesh for the field's response in a reduced basis): 2.6 min on 16 vCPUs (AMD EPYC).", "phono3py and FourPhonon, phonon Boltzmann transport with three-phonon scattering and randomly sampled four-phonon processes, after a fit of force constants to given forces (8 atoms, 1,215 three-phonon q-points): 1.9 min on 16 vCPUs (AMD EPYC).", "Together these used 13 vCPU-hours."]}}